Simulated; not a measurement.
{"formula": "Mg5Rh2Ag", "space_group": "Pbam", "property": "optical response and colour of a metal", "method": {"name": "r²SCAN", "program": "dft", "known_error": "In our tests on 21 metals, its reflectance near 633 nm missed the measured one by 4 percentage points in the median, but by 19 to 28 in copper, TiN and AuAl₂, and in an earlier test by 38 in VN."}, "notes": ["The spectrum is that of independent particles, without local fields or spin–orbit coupling. The free electrons' damping isn't calculated, but taken as 0.1 eV. The transitions between bands are smeared by 0.1 eV, and their lifetimes, which would smooth peaks and dips, are left out.", "A reflectance is a flat surface's at normal incidence, and the colour is that of its mirror reflection in daylight. They and ε are means over polarisations. The film is free-standing and has that mean ε, and the sunlight is AM1.5G. The sphere is far smaller than the wavelength, and a value for a range is a mean over photon energy. The dip is the lowest clear local minimum from 390 to 750 nm, and its place is only rough.", "The lowest plasmon is taken as the first energy at which ε₁ rises through zero with an ε₂ under 2, or under 5 if that zero is sharp. The strongest peak of energy loss can lie far higher. Over 8 eV ε₁ often grazes zero, so the plasmon can be many eV wide, and another zero could have counted. Its energy hasn't been tested against measurement."], "structure": {"cell": {"a": 5.616, "b": 11.031, "c": 4.336}, "sites": [["Mg", "2a", 0, 0, 0], ["Mg", "4g", 0.0952, 0.2612, 0], ["Mg", "4h", 0.1893, 0.6124, 0.5], ["Rh", "4h", 0.1781, 0.8641, 0.5], ["Ag", "2c", 0, 0.5, 0]], "relaxed_in": "r²SCAN", "starting_structure": "a calculated one from the Alexandria database"}, "values": {"unscreened_plasma_energy_of_free_electrons_eV": 4.39, "least_unscreened_plasma_energy_over_polarisations_eV": 3.98, "polarisation_of_plasmon_and_onset": "along c", "lowest_plasmon_eV": 12.82, "interband_onset_eV": null, "reflectance_percent": {"450 nm": 53, "550 nm": 51, "633 nm": 52, "650 nm": 53}, "permittivity_at_633_nm": {"ε1": -2.9, "ε2": 13}, "dip_in_reflectance": {"wavelength_nm": 480, "reflectance_percent": 49}, "interband_ε2": {"0.5 eV": 106, "0.75 eV": 44, "1 eV": 25, "1.25 eV": 15, "1.5 eV": 11, "2 eV": 13, "3 eV": 13, "5 eV": 3.7}, "plasmonic_quality_−ε1/ε2_at_633_nm": 0.23, "colour_CIELAB": {"L*": 77, "a*": 2, "b*": -1, "C*": 2}, "sunlight_absorbed_by_an_opaque_piece_percent": 35, "daylight_through_a_10_nm_film_percent": 31, "width_of_hyperbolic_range_eV": 0.0, "absorption_of_a_small_sphere_in_water_um2_per_um3": {"400 to 700 nm": 19, "700 to 1350 nm": 6.5}, "mean_interband_ε2_from_800_to_2500_nm": 33}, "ground_state": {"method": "r²SCAN", "program": "dft", "energy_above_hull_meV_per_atom": 73, "magnetic_order": "none"}, "notes_on_the_results": {"notes": ["The free electrons' plasma energy is 4.39 eV (4.0 along a, 4.3 along b and 4.8 along c). The plasmon is given for light polarised along c, where the crystal conducts best. That polarisation's ε₁ first rises through zero at 2.55 eV, but with an ε₂ of 12 that is too damped to count as a plasmon. The lowest zero that is sharp, or has little loss, is the plasmon at 12.82 eV.", "Up to 8 eV, the mean ε₂ of the transitions between bands has a local peak of 15 at 2.8 eV. For light polarised along c, the ε₂ of the transitions between bands is already over 1 at 0.3 eV, the lowest energy that is looked at, so no onset is given. A clear window, in which it stays under 1 just above the plasmon, is looked for only where the plasmon lies under 5 eV.", "At 633 nm, depending on the polarisation, it reflects 52% along a, 49% along b and 55% along c, a contrast of 7 points by the unrounded values.", "The absorption of a small sphere of it in water has no strong, clear peak between 0.5 and 5 eV, but rises to 131 μm² per μm³ by 5 eV. The sphere's plasmon needs ε₁ near −3.5 and a small ε₂.", "From 2.56 eV to 2.69 eV, ε₁ is negative for one polarisation and positive for another. But to count as hyperbolic it has to be larger in size than ε₂ in both, and no such range is 0.05 eV wide. Within that stretch it comes nearest at 2.64 eV, where ε is −2.6 + 14i along a, −2.1 + 15i along b and 0.47 + 13i along c."]}, "run_times": {"this_property": ["r²SCAN single point with independent-particle optics (16 atoms, 216 k-points, 206 bands, k·p interpolation between the k-points): 2.5 min on 4 vCPUs (Intel Xeon)."]}}